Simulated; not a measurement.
{"formula": "SrCu4F12", "space_group": "Im-3", "property": "electric field gradients and quadrupole couplings", "method": {"name": "r²SCAN", "program": "dft", "known_error": "In our tests on 74 crystals, none a known magnet or with a U, 83 quadrupole couplings lay typically 10% from the measured ones, but small ones can be far off, and in four salts with nearly degenerate d orbitals Fe's Mössbauer splittings were mostly 1.6 to 3 times too large."}, "notes": ["The gradients are for atoms at rest. Vzz is the tensor's principal value of largest size. A coupling is the size of eQVzz/h, for the isotope's tabulated quadrupole moment Q (Stone, IAEA, INDC(NDS)-0833, 2021).", "The remaining notes are on the crystal's structure and ground state.", "Without a U, r²SCAN can turn an insulating oxide or halide with moments into a metal.", "r²SCAN can give a metal moments that are too large, or that the real one lacks, and can choose the wrong order."], "caution": "Some of these results are doubtful; see the notes after them.", "values": {"sites": {"Sr": {"Vzz_1e21_V_per_m2": -2.15, "asymmetry": 0.82, "isotope": "87Sr", "quadrupole_coupling_size_MHz": 15.9, "highest_NQR_line_MHz": 2.5}, "Cu": {"Vzz_1e21_V_per_m2": -14.3, "asymmetry": 0.02, "Vzz_axis": "towards a neighbouring F", "isotope": "63Cu", "quadrupole_coupling_size_MHz": 76.1, "highest_NQR_line_MHz": 38.0}, "F": {"Vzz_1e21_V_per_m2": 18.6, "asymmetry": 0.11}}}, "structure": {"cell": {"a": 7.642}, "sites": [["Sr", "2a", 0, 0, 0], ["Cu", "8c", 0.25, 0.25, 0.25], ["F", "24g", 0, 0.215, 0.2648]], "relaxed_in": "r²SCAN", "starting_structure": "a calculated one from the Open Quantum Materials Database"}, "ground_state": {"method": "r²SCAN", "program": "dft", "energy_above_hull_meV_per_atom": 0, "magnetic_order": "antiferromagnetic"}, "notes_on_the_results": {"notes": ["Among the atoms of Cu, Vzz lies along 4 different directions.", "By Löwdin's projections, Cu's d orbitals hold 8.95 electrons, and dxy + dx²−y² − (dxz + dyz)/2 − dz² is −0.35, with z along the axis of Vzz. These counts move charge from anions to cations, so they compare only between sites with like neighbours, and to about 0.03 electron. A positive imbalance makes Vzz more positive, but uneven p orbitals, which aren't counted, often outweigh it.", "At Sr and F, a coarser mesh of k-points may change the gradient by up to a quarter, or by 0.04 × 10²¹ V/m² where it is small.", "The gradients are those of the magnetic state, whose order, uneven filling of the orbitals or slight distortion can give a site a gradient or an asymmetry that the structure's symmetry forbids. Where it makes a site's atoms differ, the largest is given. Vzz runs from +16.4 to +18.6 at F. An NQR line leaves out the hyperfine field of that order, which would split it.", "Where the asymmetry is near 1, Vzz's sign and axis say little.", "The remaining notes are on the crystal's structure and ground state.", "In its magnetic order, a distortion strains the crystal by up to 2.5% and shifts atoms by up to 0.04 Å, which is averaged out in the structure that is given."]}, "run_times": {"this_property": ["r²SCAN single point with electric field gradients, 2 runs (17 atoms, spin-polarised): 50 s (500 k-points) and 98 s (864 k-points) on 16 vCPUs (AMD EPYC).", "r²SCAN single point (17 atoms, 500 k-points, spin-polarised): 91 s on 16 vCPUs (AMD EPYC).", "Together these used 64 vCPU-minutes."]}}